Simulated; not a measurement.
{"formula": "CdZn4Se5", "space_group": "I-4m2", "property": "point defect", "of": {"defect": "Cd on Zn's site", "site": ["Zn", "4e", 0, 0, 0.3944]}, "method": {"name": "HSE06 supercell at one k-point, with the atoms held where r²SCAN left them after a search in PBEsol, and corrected for its size", "program": "VASP 6.6.1, with our DFT code for the band gap and the permittivities, and pydefect 0.10.1 for the correction", "known_error": "This sort of defect wasn't checked systematically, but donors' levels deeper than 0.1 eV were 0.3 eV from measured ones on average, and anion vacancies' 0.5 eV."}, "notes": ["VASP then ran HSE06 on one of the defect's structures and on the perfect cell, with the atoms held. Those are the states that were stable in r²SCAN or might become so, and the hybrid hasn't tested any other charge. The valence-band top is the perfect cell's highest level, moved by r²SCAN's step from its k-point to the true top, and the gap of 2.1 eV is HSE06's by our DFT code.", "An electron that might trap itself beside it wasn't sought. Only the nearest neighbours are listed, so longer bonds may be left out.", "The remaining notes are on the crystal's structure and ground state.", "The gap in r²SCAN is typically 20 to 30% too narrow, by our tests."], "caution": "The crystal's structure or ground state is in some doubt; see the notes after the results.", "structure": {"cell": {"a": 4.057, "c": 28.986}, "sites": [["Cd", "2a", 0, 0, 0], ["Zn", "4e", 0, 0, 0.2019], ["Zn", "4e", 0, 0, 0.3944], ["Se", "2c", 0, 0.5, 0.25], ["Se", "4f", 0, 0.5, 0.0578], ["Se", "4f", 0, 0.5, 0.6537]], "relaxed_in": "r²SCAN", "starting_structure": "a calculated one from the Materials Project"}, "values": {"host_band_gap_eV": 2.11, "stable_charges": [0], "transition_levels": []}, "ground_state": {"method": "r²SCAN", "program": "our DFT code", "energy_above_hull_meV_per_atom": 9, "magnetic_order": "none"}, "notes_on_the_results": {"notes": ["Charges from +2 to −2 were calculated, in a supercell of 90 atoms whose images lie 12.2 Å apart. There, at one mean-value k-point, away from Γ, VASP relaxed 16 defect structures with PBEsol, and then, with r²SCAN, the best at each charge that the defect held. A relaxation stops, often at its first step in the second functional, once it is predicted to gain under 4 meV more in the first or 8 meV in the second, and that gain is counted. One that runs out of steps may have up to 50 meV left. The size correction (after Kumagai and Oba) uses a static permittivity of 9.6 to 9.8 by axis. Of two sites it is on the one that is lowest at a charge of 0, by 0.01 eV in PBEsol. Its other charges were started only there, and on another site its levels may differ.", "The defect is neutral at every Fermi level, with no level found in the gap. No positive state was found to be stable in the gap. No negative state was found to be stable in the gap.", "Counting from the valence-band top, the study from r²SCAN's energies, in the same gap, has no level in the gap.", "At a charge of 0, it has 4 Se at 2.61 Å, where Zn had 4 Se at 2.46 Å.", "The remaining notes are on the crystal's structure and ground state.", "Learned potentials relaxed some other structures of this formula and put them higher, and DFT didn't calculate them, so one may still be lower."]}, "run_times": {"this_property": ["Our DFT code, r²SCAN single point (10 atoms, 49 k-points): 10 s on 4 vCPUs (AMD EPYC).", "Our DFT code, HSE06 single point with band energies (10 atoms, 49 k-points, bands at 1 k-point): 58 s on 16 vCPUs (AMD EPYC).", "Our DFT code, r²SCAN single point with band energies (10 atoms, 81 k-points, bands at 4 k-points): 14 s on 4 vCPUs (AMD EPYC).", "Our DFT code, r²SCAN DFPT Γ-point phonons, permittivity and Born charges with their ground state (10 atoms, 81 k-points, 200-point k-mesh for the density and further k-points of its own for the field's response): 99 s on 16 vCPUs (AMD EPYC).", "pydefect, finite-size charge corrections, 14 runs: 2 to 3 s each on 4 vCPUs, summing to 32 s.", "Its runs, timed or not, include those on the perfect crystal, and the semilocal search for the defect's structures."]}}